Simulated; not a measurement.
{"series": "W(C6H6)* → W(cyclo[CCHCHCHCHCH])* + H* (C6H6 is benzene, C6H6), on the clean faces of conductors", "what_changes": "the face", "about": "These values are gathered from the members' own records, and the series may have further members that aren't given here. A pair of members is compared in the methods that have both. The methods disagree on it if two put it in opposite orders, each by more than any stated margin, and it's otherwise too close to tell if one is within that margin. Signs are counted likewise. A percentage is null where the mean size is within the margin. Agreement between methods doesn't show that they're right.", "quantities": [{"quantity": "the reaction's energy, in eV", "methods_and_checks": ["Plane-wave PAW DFT. rev-vdW-DF2 made the structures and vibrations, from starts that learned potentials proposed, and r²SCAN+rVV10, optB88-vdW and RPBE are single points on those structures. optB88-vdW is close kin to rev-vdW-DF2, so their agreement shows little, and RPBE has no dispersion, so it binds large fragments too weakly. A star marks what is adsorbed. Each fragment is alone in its cell on a clean face, where a film that grows is crowded and rough. Energies are electronic, with no zero-point energy unless they say so. Against 9 binding energies of H, O and small molecules on Ru, Rh and Ir, derived from measurements, the mean absolute error was 0.33 eV (29% of the mean size) in rev-vdW-DF2, 0.49 (43%) in r²SCAN+rVV10, 0.33 (29%) in optB88-vdW and 0.29 (25%) in RPBE. In rev-vdW-DF2, all of them were too strong. RPBE's error is mostly that of NH₃ and two alkanes, which it binds too weakly or not at all. In rev-vdW-DF2, 7 differences between them of over 0.2 eV (0.61 on average) were 25% off, and 100% had the right sign. So rev-vdW-DF2 missed our pass mark (0.2 eV and 25%, with differences under 50% off and 85% right in sign). Trends between faces are barely tested. No measured case had a halogen, a precursor or a large ligand, or was on Mo or a compound. In all 26 whole reactions that were checked against tabulated enthalpies (of metal halides, carbonyls and RuO₄), all four methods put the way from the gaseous precursor to the film too far uphill, by a mean 1.6 to 1.9 eV a molecule (47% to 57% of the mean size). Their spread doesn't show this error, and how it's shared among the steps is unknown."], "members": [{"member": "W(110)", "note": "W(C6H6)* has a ring that lies on the slab, and holds its W by only one carbon, so it's well on the way to splitting. W(cyclo[CCHCHCHCHCH])* has a ring that lies on the slab, and holds its W by only one carbon, so it's well on the way to splitting.", "rev-vdW-DF2": -0.55, "r²SCAN+rVV10": -0.67, "optB88-vdW": -0.53, "RPBE": -0.56}, {"member": "tetragonal WSi₂(112)", "rev-vdW-DF2": -0.28, "r²SCAN+rVV10": -0.38, "optB88-vdW": -0.28, "RPBE": -0.25}], "agreement": {"margin": 0.05, "all methods but RPBE": {"on_each_member's_sign": {"agree": 2, "disagree": 0}, "on_each_pair's_order": {"agree": 1, "disagree": 0}}, "all methods": {"on_each_member's_sign": {"agree": 2, "disagree": 0}, "on_each_pair's_order": {"agree": 1, "disagree": 0}}, "r²SCAN+rVV10 against rev-vdW-DF2": {"on_each_member's_sign": {"agree": 2, "disagree": 0}, "on_each_pair's_order": {"agree": 1, "disagree": 0}, "mean_difference": -0.11, "mean_absolute_difference_as_percent_of_the_mean_size": 26.5, "mean_absolute_difference_in_changes_between_members_as_percent_of_their_mean_size": 7.4}, "optB88-vdW against rev-vdW-DF2": {"on_each_member's_sign": {"agree": 2, "disagree": 0}, "on_each_pair's_order": {"agree": 1, "disagree": 0}, "mean_difference": 0.01, "mean_absolute_difference_as_percent_of_the_mean_size": 2.4, "mean_absolute_difference_in_changes_between_members_as_percent_of_their_mean_size": 7.4}, "RPBE against rev-vdW-DF2": {"on_each_member's_sign": {"agree": 2, "disagree": 0}, "on_each_pair's_order": {"agree": 1, "disagree": 0}, "mean_difference": 0.01, "mean_absolute_difference_as_percent_of_the_mean_size": 4.8, "mean_absolute_difference_in_changes_between_members_as_percent_of_their_mean_size": 14.8}}}, {"quantity": "the barrier, as the rise from the reactants to the highest of them, the top and the products, in eV", "methods_and_checks": ["Plane-wave PAW DFT. rev-vdW-DF2 made the structures and vibrations, from starts that learned potentials proposed, and r²SCAN+rVV10, optB88-vdW and RPBE are single points on those structures. optB88-vdW is close kin to rev-vdW-DF2, so their agreement shows little, and RPBE has no dispersion, so it binds large fragments too weakly. A star marks what is adsorbed. Each fragment is alone in its cell on a clean face, where a film that grows is crowded and rough. Energies are electronic, with no zero-point energy unless they say so. Against 15 barriers of small molecules on Ru, Rh, Ir and NiAl, derived from measurements (three are those of functionals that match molecular beams, one of them RPBE), the mean absolute error was 0.41 eV (46% of the mean size) in rev-vdW-DF2, 0.50 (55%) in r²SCAN+rVV10, 0.35 (39%) in optB88-vdW and 0.16 (18%) in RPBE. On average rev-vdW-DF2 put the 7 from the gas 0.56 eV (77%) too low, the 5 splittings on the surface 0.29 eV (31%) too low and the 3 recombinations 0.28 eV (22%) too high. In rev-vdW-DF2, 29 differences between them of over 0.2 eV (0.87 on average) were 58% off, and 86% had the right sign. So rev-vdW-DF2 missed our pass mark (0.2 eV and 25%, with differences under 50% off and 85% right in sign). RPBE met it. Trends between faces are barely tested. No measured case had a halogen, a precursor or a large ligand, or was on Mo or a silicide. In all 26 whole reactions that were checked against tabulated enthalpies (of metal halides, carbonyls and RuO₄), all four methods put the way from the gaseous precursor to the film too far uphill, by a mean 1.6 to 1.9 eV a molecule (47% to 57% of the mean size). Their spread doesn't show this error, and how it's shared among the steps is unknown."], "members": [{"member": "W(110)", "note": "W(C6H6)* has a ring that lies on the slab, and holds its W by only one carbon, so it's well on the way to splitting. W(cyclo[CCHCHCHCHCH])* has a ring that lies on the slab, and holds its W by only one carbon, so it's well on the way to splitting.", "rev-vdW-DF2": 0.86, "r²SCAN+rVV10": 0.93, "optB88-vdW": 0.89, "RPBE": 0.9}, {"member": "tetragonal WSi₂(112)", "rev-vdW-DF2": 1.79, "r²SCAN+rVV10": 1.87, "optB88-vdW": 1.8, "RPBE": 1.81}], "agreement": {"margin": 0.05, "all methods but RPBE": {"on_each_member's_sign": {"agree": 2, "disagree": 0}, "on_each_pair's_order": {"agree": 1, "disagree": 0}}, "all methods": {"on_each_member's_sign": {"agree": 2, "disagree": 0}, "on_each_pair's_order": {"agree": 1, "disagree": 0}}, "r²SCAN+rVV10 against rev-vdW-DF2": {"on_each_member's_sign": {"agree": 2, "disagree": 0}, "on_each_pair's_order": {"agree": 1, "disagree": 0}, "mean_difference": 0.075, "mean_absolute_difference_as_percent_of_the_mean_size": 5.7, "mean_absolute_difference_in_changes_between_members_as_percent_of_their_mean_size": 1.1}, "optB88-vdW against rev-vdW-DF2": {"on_each_member's_sign": {"agree": 2, "disagree": 0}, "on_each_pair's_order": {"agree": 1, "disagree": 0}, "mean_difference": 0.02, "mean_absolute_difference_as_percent_of_the_mean_size": 1.5, "mean_absolute_difference_in_changes_between_members_as_percent_of_their_mean_size": 2.2}, "RPBE against rev-vdW-DF2": {"on_each_member's_sign": {"agree": 2, "disagree": 0}, "on_each_pair's_order": {"agree": 1, "disagree": 0}, "mean_difference": 0.03, "mean_absolute_difference_as_percent_of_the_mean_size": 2.3, "mean_absolute_difference_in_changes_between_members_as_percent_of_their_mean_size": 2.2}}}]}